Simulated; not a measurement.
{"reaction": "[SbCl₂(OH)(H₂O)] + Cl⁻ + H⁺ ⇌ [SbCl₃(H₂O)] + H₂O", "what": "Exchange of hydroxide, oxide or water for Cl⁻, and a proton, to give Sb(III) with 3 × chloride, at a net charge of 0", "ligand": {"name": "chloride", "as_a_neutral_molecule": "HCl", "SMILES_without_its_movable_protons,_and_with_its_donors_numbered": "[Cl-:1]"}, "about": "An equilibrium in water at 25 °C and infinite dilution, of the sort that decides what wet etches, cleans and polishes dissolve and keep in solution. A complex here has one central atom, and is given in its lowest form found, with whatever number of bound waters that has. Ions and ligands are crossed to fill series, so many of these species would really precipitate, polymerise or react further, or form too slowly to be seen, and none of that is considered.", "series": ["Exchange of hydroxide, oxide or water for Cl⁻, and a proton, to give M(III) with 3 × chloride, at a net charge of 0", "Exchange of hydroxide, oxide or water for L, with a charge of −1, and a proton, to give Sb(III) with 3 × L, at a net charge of 0", "Exchange of hydroxide, oxide or water for Cl⁻, and a proton, to give Sb(III) with n × chloride, at a net charge of 0", "Exchange of hydroxide, oxide or water for Cl⁻, and a proton, to give Sb(III) with 3 × chloride, at a net charge of q"], "method": {"solvent": "There are two models of the water, both inside a continuum. The fuller one gives each solute 12 explicit outer waters, beyond any that are bound to its centre. The other has no outer waters. The continuum has no hydrogen bonds, and hydrates small or highly charged ions too weakly, so without outer waters a reaction that neutralises charge is often too favourable by many powers of ten.", "structures": "The learned potential OrbMol-v2, with a cheap continuum and corrections from DFT, searched the number of bound waters, the donors, the protons' places, the shape and the conformation. The lowest forms were then relaxed in B3LYP-D4 by PySCF, in C-PCM water with SMD's radii, with def2-SVP on H to F, def2-TZVP on heavier atoms (less the main groups' f functions), and diffuse functions on N, chalcogens and halogens. They were ranked by their free energy in ωB97M-V, the main method, less 8 kJ/mol for each bound water, which is our estimate of its gain from outer waters. The lowest was given outer waters, as were any close second and any likely form with one or two more bound waters, which may last only among outer ones. The lowest of those was then taken, by that method and the potential's vibrations, or by DFT's own where those were in doubt. It's used in every method. The model with no outer waters uses the form from which that cluster was begun, which needn't be its own lowest. Except under its clusters, a species is described below as it is with no outer waters.", "outer_waters": "The learned potential searched about 250 arrangements of the outer waters on that form, and B3LYP-D4 relaxed the whole of the likeliest cluster in which the solute keeps its protons and ligands. Its vibrations are from one-sided differences of DFT's forces, less the potential's estimate of their anharmonic error. A solute X has the chemical potential of X(H₂O)₁₂, less that of (H₂O)₁₂ at a twelfth of the liquid's concentration. One minimum so stands for the liquid's many arrangements. Bound waters may come off as it relaxes, which leaves more than 12 outer ones, and those further ones are subtracted at water's own chemical potential. The solute's conformation isn't searched again among the waters, so it may keep an inner hydrogen bond that they would really open. A free ligand, or an ion with only water's ligands, usually has the mean of two or three independent searches. Any CCSD(T) value with outer waters is ωB97M-V's, plus what CCSD(T) changes in the reaction without them, in which each proton is for this counted as H₃O⁺ less H₂O. There is none if a species has another form among the waters.", "free_energies": "All methods share the terms for nuclear motion: a rigid rotor with B3LYP-D4's unscaled harmonic vibrations, from differences of its forces, with Grimme's free-rotor entropy for modes under about 100 cm⁻¹. Small imaginary wavenumbers, which waters' nearly free turns often give, count as real. The terms include the spin's multiplicity and the symmetry number, which for a complex and its clusters is that of its donors on the nearest ideal polyhedron, halved if it's chiral and its ligand isn't. A linear complex has the whole molecule's, if that is larger. Other forms, conformers and orbital degeneracy aren't counted. Solutes are at 1 mol/L, and water is the pure liquid.", "energies": "Final energies are single points by PySCF, in the def2-TZVPD basis with density fitting, in SMD's continuum of water at 25 °C, with SMD18's radii for Br and I and at least 2 Å for each metal. Elements past Kr have def2's scalar-relativistic core potentials, and there is no other relativity, no spin–orbit coupling and no counterpoise correction. The second continuum is C-PCM, with 1.2 times the van der Waals radii (1.32 Å for H, and at least 2.4 Å for metals) and no surface tensions. The values in a vacuum are on the same structures. There most ions with two or more negative charges don't bind their last electrons, which only the basis holds in. CCSD(T) is a composite estimate of its basis limit in a vacuum, with ωB97M-V's solvation energy added: Hartree–Fock in quadruple zeta, MP2's correlation extrapolated from triple and quadruple zeta (both by PySCF), and Psi4's DLPNO-CCSD(T) less its local MP2 in triple zeta, with its normal cut-offs, but for a tight one on pairs and looser ones on triples. The bases are jun-cc-pV(n+d)Z for H, B to F and Al to Cl, cc-pwCVnZ for the d block, and aug-cc-pwCVnZ less its highest diffuse shell for the heavier p block, with core potentials from Cu on. The d block's outer cores and the heavier p block's d shells are correlated, and other cores are frozen. On 14 small reactions of ours, the local approximation was 0.014 eV (0.6% of their mean size) from canonical CCSD(T) on average, and at most 0.04 eV (3%), and bound every complex a little too weakly.", "water": "With outer waters, a water molecule's chemical potential is the step from (H₂O)₁₂ to (H₂O)₁₃, by the means of about 16 searches of each. Without them, it's that of one molecule in the continuum, at 55.34 mol/L.", "protons": "With outer waters, the proton's chemical potential is calculated, as the step from (H₂O)₁₂ to H⁺(H₂O)₁₂. Without them it isn't calculated: its hydration free energy is −1112.5 kJ/mol, which Tissandier and colleagues derived from measurements (as given by Kelly, Cramer and Truhlar, J. Phys. Chem. B 111, 408).", "properties": "Charges, spins and Wiberg's bond orders are of ωB97M-V's orbitals in SMD, in intrinsic atomic orbitals that are built on the free atoms' Hartree–Fock orbitals. The frontier levels are that calculation's too, where the lowest empty one is often a diffuse state, and the dipole is about the centre of mass.", "tests": "Of 464 species that were searched again with twice the starts, 13 came out over 14 kJ/mol lower with outer waters, which is 2.5 powers of ten in a constant, and 13 as much higher. The largest fall was 25 kJ/mol. Of 925 searches of outer waters on ions that had several, 1 ended over 25 kJ/mol above their middle one, or the lower of two. Such a stray is left out, but wouldn't be noticed in a complex with a ligand, which nearly always has only one. In 189 reactions with no outer waters, ωB97M-V/def2-QZVPPD was 2.9 kJ/mol from the main method on average (4.2% of their free energies' mean size). In 189 reactions with no outer waters, ωB97M-V by Psi4 was 0.9 kJ/mol from the main method on average (1.3% of their free energies' mean size).", "runs": "The runs below include those on rival forms, whose warnings needn't apply to the forms that are used."}, "results": [{"model": "with 12 outer waters", "equation": "[SbCl₂(OH)(H₂O)] + Cl⁻ + H⁺ ⇌ [SbCl₃(H₂O)] + H₂O", "known_error": "We found too few measured constants of this sort to check it. As a rough guide, this is the check of our binding constants. Against 553 binding constants that were measured, or follow from measured constants, ωB97M-V's values with 12 outer waters were 2.5 powers of ten off on average (50% of their mean size), with a mean error of +1.8.", "scatter": "Independent searches of one solute's outer waters scatter by about 6 kJ/mol, which here is a standard deviation of about 1.5 in the value.", "log₁₀ K of exchange": {"ωB97M-V": -2.4, "PBE0-D3(BJ)": -3.3, "r²SCAN-D4": -4.4, "CCSD(T)": -0.6}, "agreement": "The 4 methods agree in sign, and span 3.8, or 158% of ωB97M-V's value. They share the structures and the model of the water, whose errors aren't in that spread."}, {"model": "with no outer waters", "equation": "[SbCl₂(OH)(H₂O)] + Cl⁻ + H⁺ ⇌ [SbCl₃(H₂O)] + H₂O", "known_error": "We found too few measured constants of this sort to check it. As a rough guide, this is the check of our binding constants. Against 553 binding constants that were measured, or follow from measured constants, ωB97M-V's values with no outer waters were 9.3 powers of ten off on average (185% of their mean size), with a mean error of +9.3.", "log₁₀ K of exchange": {"ωB97M-V": 4.2, "PBE0-D3(BJ)": 8.2, "r²SCAN-D4": 6.3, "LC-ωPBE-D3(BJ)": 7.4, "CCSD(T)": 7.7}, "agreement": "The 5 methods agree in sign, and span 4.0, or 95% of ωB97M-V's value. They share the structures and the model of the water, whose errors aren't in that spread.", "in_another_continuum": {"ωB97M-V in C-PCM": -0.2}}], "free_energy's_parts_kJ_per_mol": {"ωB97M-V energy in a vacuum": -1432.5, "ωB97M-V SMD solvation": 248.7, "the protons' cited hydration": 1112.5, "B3LYP-D4 nuclear motion, with spin and symmetry": 47.0, "total with no outer waters": -24.2, "ωB97M-V change to the model with outer waters": 37.8, "total with 12 outer waters": 13.6}, "species": [{"species": "[SbCl₂(OH)(H₂O)]", "spin": "singlet", "coordination_number": 4, "shape": "seesaw", "opposite_each_other": ["Cl and H₂O"], "bonds_to_the_centre": [{"donor": "Cl", "B3LYP-D4_lengths_Å": [2.451, 2.509], "ωB97M-V_bond_orders": [0.74, 0.66]}, {"donor": "OH", "B3LYP-D4_lengths_Å": [2.004], "ωB97M-V_bond_orders": [0.74]}, {"donor": "H₂O", "B3LYP-D4_lengths_Å": [2.553], "ωB97M-V_bond_orders": [0.18]}], "ωB97M-V_charges_e": {"Sb": 1.43, "Cl, on average": -0.51, "H₂O": 0.11, "OH": -0.51}, "most_positive_proton": {"on": "O", "ωB97M-V_charge_e": 0.429, "B3LYP-D4_bond_length_Å": 0.972}, "ωB97M-V_levels_eV": {"highest filled": -9.901, "lowest empty": 0.371}, "ωB97M-V_dipole_D": 8.53, "ωB97M-V_SMD_solvation_energy_kJ_per_mol": -85.9, "CCSD_T1_diagnostic": 0.0136, "B3LYP-D4_zero_point_energy_kJ_per_mol": 100.8, "symmetry_number": 0.5, "searched": {"relaxations by the learned potential": 264, "constitutions ranked by DFT": 10, "forms that DFT began to relax": 8}, "other_forms": [{"form": "[SbCl₂(OH)(H₂O)₂]", "spin": "singlet", "shape": "square pyramidal", "donors": {"Cl": 2, "OH": 1, "H₂O": 2}, "free_energy_above_it_with_no_outer_waters_kJ_per_mol": {"ωB97M-V": 9.2, "PBE0-D3(BJ)": 9.1, "r²SCAN-D4": 6.8, "LC-ωPBE-D3(BJ)": 12.0}}, {"form": "[SbCl₂(OH)]", "spin": "singlet", "shape": "trigonal pyramidal", "donors": {"Cl": 2, "OH": 1}, "free_energy_above_it_with_no_outer_waters_kJ_per_mol": {"ωB97M-V": -3.2, "PBE0-D3(BJ)": -3.3, "r²SCAN-D4": 0.3, "LC-ωPBE-D3(BJ)": -6.4}}], "forms_compared_with_outer_waters": {"about": "Each is from its own search, and as DFT left it. Their free energies are by ωB97M-V and the learned potential's vibrations, and are unsure by about 10 kJ/mol. ", "forms": [{"form": "[SbCl₂(OH)(H₂O)]", "spin": "singlet", "shape": "seesaw", "donors": {"Cl": 2, "H₂O": 1, "OH": 1}, "free_energy_kJ_per_mol": 0}, {"form": "[SbCl₂(OH)(H₂O)₂]", "spin": "singlet", "shape": "square pyramidal", "donors": {"Cl": 2, "OH": 1, "H₂O": 2}, "free_energy_kJ_per_mol": 1}]}, "its_clusters_with_outer_waters": [{"hydrogen_bonds_given_to_the_outer_waters": 3, "hydrogen_bonds_taken_from_them": 4, "ωB97M-V_charge_on_them_e": 0.04, "B3LYP-D4_bonds_to_the_centre_Å": {"Cl": [2.427, 2.626], "OH": [2.0], "H₂O": [2.388]}, "ωB97M-V_chemical_potential_less_that_with_no_outer_waters_kJ_per_mol": 14.4}]}, {"species": "Cl⁻", "spin": "singlet", "ωB97M-V_most_negative_donor's_charge_e": -1.0, "ωB97M-V_levels_eV": {"highest filled": -8.9, "lowest empty": 2.17}, "ωB97M-V_dipole_D": 0.0, "ωB97M-V_SMD_solvation_energy_kJ_per_mol": -269.7, "CCSD_T1_diagnostic": 0.0066, "B3LYP-D4_zero_point_energy_kJ_per_mol": 0.0, "symmetry_number": 1, "its_clusters_with_outer_waters": [{"hydrogen_bonds_given_to_the_outer_waters": 0, "hydrogen_bonds_taken_from_them": 4, "ωB97M-V_charge_on_them_e": -0.25, "ωB97M-V_chemical_potential_less_that_with_no_outer_waters_kJ_per_mol": -32.2}, {"hydrogen_bonds_given_to_the_outer_waters": 0, "hydrogen_bonds_taken_from_them": 4, "ωB97M-V_charge_on_them_e": -0.27, "ωB97M-V_chemical_potential_less_that_with_no_outer_waters_kJ_per_mol": -30.5}, {"hydrogen_bonds_given_to_the_outer_waters": 0, "hydrogen_bonds_taken_from_them": 4, "ωB97M-V_charge_on_them_e": -0.26, "ωB97M-V_chemical_potential_less_that_with_no_outer_waters_kJ_per_mol": -31.9}]}, {"species": "[SbCl₃(H₂O)]", "spin": "singlet", "coordination_number": 4, "shape": "seesaw", "opposite_each_other": ["Cl and H₂O"], "bonds_to_the_centre": [{"donor": "Cl", "B3LYP-D4_lengths_Å": [2.424, 2.429, 2.485], "ωB97M-V_bond_orders": [0.79, 0.79, 0.69]}, {"donor": "H₂O", "B3LYP-D4_lengths_Å": [2.6], "ωB97M-V_bond_orders": [0.16]}], "ωB97M-V_charges_e": {"Sb": 1.3, "Cl, on average": -0.47, "H₂O": 0.1}, "most_positive_proton": {"on": "O", "ωB97M-V_charge_e": 0.428, "B3LYP-D4_bond_length_Å": 0.972}, "ωB97M-V_levels_eV": {"highest filled": -10.047, "lowest empty": 0.063}, "ωB97M-V_dipole_D": 9.17, "ωB97M-V_SMD_solvation_energy_kJ_per_mol": -76.1, "CCSD_T1_diagnostic": 0.0126, "B3LYP-D4_zero_point_energy_kJ_per_mol": 70.4, "symmetry_number": 1, "searched": {"relaxations by the learned potential": 352, "constitutions ranked by DFT": 9, "forms that DFT began to relax": 10}, "other_forms": [{"form": "[SbCl₃(H₂O)₂]", "spin": "singlet", "shape": "square pyramidal", "donors": {"Cl": 3, "H₂O": 2}, "free_energy_above_it_with_no_outer_waters_kJ_per_mol": {"ωB97M-V": 8.5, "PBE0-D3(BJ)": 8.4, "r²SCAN-D4": 6.5, "LC-ωPBE-D3(BJ)": 10.8}}, {"form": "[SbCl₃]", "spin": "singlet", "shape": "trigonal pyramidal", "donors": {"Cl": 3}, "free_energy_above_it_with_no_outer_waters_kJ_per_mol": {"ωB97M-V": -2.2, "PBE0-D3(BJ)": -2.3, "r²SCAN-D4": -0.1, "LC-ωPBE-D3(BJ)": -4.3}}], "B3LYP-D4_harmonic_wavenumbers_cm⁻¹": "77 81 117 124 133 144 166 260 291 319 418 501 1577 3741 3820", "B3LYP-D4_atoms_Å": "Sb 0.000 0.000 0.000; Cl 0.150 -1.569 1.848; Cl -0.077 -1.835 -1.673; Cl 2.397 0.254 -0.257; O 0.412 1.812 1.818; H 1.077 1.600 2.495; H -0.410 1.961 2.314", "forms_compared_with_outer_waters": {"about": "Each is from its own search, and as DFT left it. Their free energies are by ωB97M-V and the learned potential's vibrations, and are unsure by about 10 kJ/mol. ", "forms": [{"form": "[SbCl₃(H₂O)]", "spin": "singlet", "shape": "seesaw", "donors": {"Cl": 3, "H₂O": 1}, "free_energy_kJ_per_mol": 0}, {"form": "[SbCl₃(H₂O)₂]", "spin": "singlet", "shape": "square pyramidal", "donors": {"Cl": 3, "H₂O": 2}, "free_energy_kJ_per_mol": 11}]}, "its_clusters_with_outer_waters": [{"hydrogen_bonds_given_to_the_outer_waters": 2, "hydrogen_bonds_taken_from_them": 2, "ωB97M-V_charge_on_them_e": 0.09, "B3LYP-D4_bonds_to_the_centre_Å": {"Cl": [2.426, 2.449, 2.533], "H₂O": [2.416]}, "ωB97M-V_chemical_potential_less_that_with_no_outer_waters_kJ_per_mol": 18.7}], "the_first_cluster's_B3LYP-D4_atoms_Å": "Sb 0.000 0.000 0.000; Cl 0.686 -1.948 1.317; Cl -0.231 -1.461 -2.057; Cl 2.251 0.623 -0.656; O 0.606 1.292 1.950; H 1.443 0.996 2.430; H -0.120 1.247 2.627; O 2.990 2.660 5.000; H 3.195 3.490 4.508; H 3.029 1.950 4.318; O -2.574 -2.837 5.655; H -3.355 -2.837 5.081; H -1.910 -2.291 5.172; O 2.771 0.565 3.239; H 2.488 -0.073 3.943; H 3.410 0.054 2.684; O 4.433 -1.172 1.906; H 3.969 -1.468 1.108; H 4.223 -1.851 2.594; O 1.984 -1.095 5.264; H 2.043 -0.426 5.987; H 1.026 -1.200 5.051; O 3.791 -2.794 4.033; H 3.325 -3.619 3.829; H 3.137 -2.244 4.525; O 0.867 4.066 2.193; H 0.793 3.115 1.949; H 0.406 4.559 1.498; O 2.281 0.961 7.097; H 1.447 1.247 7.501; H 2.519 1.681 6.473; O 0.272 3.394 4.895; H 1.190 3.071 5.049; H 0.339 3.821 4.016; O -1.178 1.314 3.998; H -0.701 2.073 4.436; H -2.088 1.612 3.847; O -0.627 -1.319 4.392; H -0.874 -0.366 4.296; H -0.438 -1.612 3.484; O 3.220 4.893 3.385; H 2.430 4.639 2.852; H 3.965 4.859 2.767"}], "run_times": ["a search by a learned potential (OrbMol-v2, with a cheap continuum), with single points by B3LYP-D4 in C-PCM water in PySCF, 3 runs (3 to 11 atoms): 18 to 78 s each on 8 vCPUs (AMD EPYC).", "relaxation of the likeliest forms by B3LYP-D4 in C-PCM water, in PySCF, 4 runs (10 to 11 atoms): 114 to 268 s each on 8 vCPUs (AMD EPYC, Intel Xeon).", "a search by a learned potential (OrbMol-v2, with a cheap continuum), with single points and forces by B3LYP-D4 in C-PCM water in PySCF, 2 runs (10 to 11 atoms): 76 to 138 s each on 8 vCPUs (AMD EPYC, Intel Xeon).", "relaxation of the likeliest forms by B3LYP-D4 in C-PCM water, in PySCF (3 atoms): 17 s on 4 vCPUs (AMD EPYC).", "vibrations by B3LYP-D4 in C-PCM water, in PySCF, 7 runs (3 to 11 atoms): 5 to 304 s each on 4 vCPUs (AMD EPYC, Intel Xeon).", "def2-TZVPD single points in PySCF, in four functionals in SMD water, and in ωB97M-V also in C-PCM and a vacuum, 15 runs (1 to 11 atoms): 9 to 179 s each on 4 vCPUs (AMD EPYC, Intel Xeon).", "a search of outer waters by a learned potential (OrbMol-v2, with a cheap continuum), 7 runs (37 to 47 atoms): 419 to 884 s each on 32 vCPUs (AMD EPYC).", "relaxation with outer waters by B3LYP-D4 in C-PCM water, in PySCF, 7 runs (37 to 47 atoms): 310 to 1,049 s each on 16 vCPUs (AMD EPYC, Intel Xeon).", "def2-TZVPD single points in PySCF, in three functionals in SMD water, 4 runs (43 to 47 atoms): 608 to 786 s each on 16 vCPUs (AMD EPYC, Intel Xeon).", "vibrations with outer waters by B3LYP-D4 in C-PCM water, in PySCF, 6 runs (37 to 44 atoms): 642 to 2,126 s each on 32 vCPUs (AMD EPYC, Intel Xeon).", "single point by B3LYP-D4 in C-PCM water, in PySCF (1 atoms): 11 s on 4 vCPUs (AMD EPYC).", "def2-TZVPD single points in PySCF, in three functionals in SMD water, 3 runs (37 atoms): 535 to 639 s each on 8 vCPUs (AMD EPYC, Intel Xeon)."]}